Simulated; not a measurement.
{"formula": "Sr2RhTaO6", "space_group": "I4/m", "property": "point defect", "of": {"defect": "F on O's site", "site": ["O", "8h", 0.2157, 0.2913, 0]}, "method": {"name": "HSE06 supercell at one k-point, with the atoms held where r²SCAN left them after a search in PBEsol, and corrected for its size", "program": "VASP 6.6.1, with our DFT code for the band gap and the permittivities, and pydefect 0.10.1 for the correction"}, "notes": ["Charges from +1 to −1 were calculated, in a supercell of 60 atoms whose images lie 9.7 Å apart. There, at one mean-value k-point, away from Γ, VASP relaxed eleven defect structures with PBEsol, and then, with r²SCAN, the best at each charge that the defect held. A relaxation stops, often at its first step in the second functional, once it is predicted to gain under 4 meV more in the first or 8 meV in the second, and that gain is counted. One that runs out of steps may have up to 50 meV left. The size correction (after Kumagai and Oba) uses a static permittivity of 18 to 21 by axis. Of two sites it is on the one that is lowest at a charge of +1, by 0.06 eV in PBEsol. Its other charges were started only there, and on another site its levels may differ.", "Only the nearest neighbours are listed, so longer bonds may be left out.", "In such a compound of Rh and Ta, HSE06's gap may be too wide as well as too narrow, and the levels' depths err with it.", "The remaining notes are on the crystal's structure and ground state.", "In our tests on compounds of Rh, Ir, Pd, Pt or Au with oxygen or a halogen, the gap in r²SCAN was typically 30 to 50% narrower than HSE06's, which may itself be too wide."], "caution": "Some of these results are doubtful; see the notes after them.", "structure": {"cell": {"a": 5.593, "c": 8.001}, "sites": [["Sr", "4d", 0, 0.5, 0.25], ["Rh", "2a", 0, 0, 0], ["Ta", "2b", 0, 0, 0.5], ["O", "4e", 0, 0, 0.2534], ["O", "8h", 0.2157, 0.2913, 0]], "relaxed_in": "r²SCAN", "starting_structure": "a calculated one, made by putting other elements into a structure from the Materials Project or the Crystallography Open Database and relaxing it with the learned potential PET-OMat"}, "values": {"host_band_gap_eV": 3.02, "stable_charges": [1, 0], "further_charges_may_be_stable": true, "transition_levels": [{"charges": "+1/0", "above_valence_band_eV": 2.16, "below_conduction_band_eV": 0.86}]}, "ground_state": {"method": "r²SCAN", "program": "our DFT code", "energy_above_hull_meV_per_atom": 0, "magnetic_order": "none"}, "notes_on_the_results": {"notes": ["VASP then ran HSE06 on three of the defect's structures and on the perfect cell, with the atoms held. Those are the states that were stable in r²SCAN or might become so, and the hybrid hasn't tested any other charge. The valence-band top is the perfect cell's highest level, moved by r²SCAN's step from its k-point to the true top, and the gap of 3.0 eV is HSE06's by our DFT code. These values leave out spin–orbit coupling, which narrows the ground state's gap by 0.04 eV.", "As the Fermi level rises through the gap, the defect's charge goes from +1 to 0. (+1/0) lies 2.16 eV above the valence-band top and 0.86 eV below the conduction-band bottom. No negative state was found to be stable in the gap (but no starting structure put a second electron into the first one's distortion).", "Counting from the valence-band top, the study from r²SCAN's energies, in the same gap, has (+1/0) at 2.25 eV. That study's energy at a charge of 0 isn't plain r²SCAN's, whose self-interaction tends to spread a carrier. The trapped electron's energy is taken from its orbital, as calculated in the same structure without that carrier.", "At a charge of +1, it has 1 Rh at 2.09 Å, 1 Ta at 2.18 Å and 2 Sr at 2.63 Å, where O had 1 Ta at 1.97 Å, 1 Rh at 2.03 Å and 2 Sr at 2.61 Å. At a charge of 0, with one unpaired electron and 83% of the atoms' spin on one Rh, it has 1 Ta at 2.07 Å, 1 Rh at 2.28 Å and 2 Sr at 2.53 Å, where O had 1 Ta at 1.97 Å, 1 Rh at 2.03 Å and 2 Sr at 2.61 Å, and lies 0.3 Å off the site.", "With self-interaction taken out, the study in r²SCAN traps an electron 0.76 eV from the conduction-band bottom, at a charge of 0. Methods can differ by half an eV or more on such a carrier, even on one structure.", "At a charge of −1 the extra electrons spread widely from each of the search's usual starting structures that settled in PBEsol, whose conduction band lies too low. So four distorted starting structures were relaxed again at a k-point where that band lies 0.30 eV higher. None gave a settled structure with those electrons localised in the gap. A DX centre isn't ruled out.", "Another form of this crystal is 1 meV per atom lower, so this one may be unstable to a distortion that this supercell can't hold."], "on_the_method": {"known_error": "Twenty donors' levels were 0.13 eV from measured ones on average, but the eight deeper than 0.1 eV were 0.3 off and the worst 1.2."}}, "run_times": {"this_property": ["Our DFT code, HSE06 single point with band energies (10 atoms, 4×4×4 k-mesh, bands at 3 k-points): 24 s on 16 vCPUs (AMD EPYC).", "Our DFT code, r²SCAN single point with band energies (10 atoms, 6×6×6 k-mesh, bands at 4 k-points): 12 s on 4 vCPUs (AMD EPYC).", "Our DFT code, r²SCAN DFPT Γ-point phonons, permittivity and Born charges with their ground state (10 atoms, 5×5×5 k-mesh, further k-points of its own for the field's response): 26 s on 16 vCPUs (AMD EPYC).", "pydefect, finite-size charge corrections, 15 runs: 2 to 3 s each on 4 vCPUs (AMD EPYC), summing to 34 s.", "Its runs, timed or not, include those on the perfect crystal, and the semilocal search for the defect's structures."]}}